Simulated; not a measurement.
{"formula": "MgMnTe2", "space_group": "P-4m2", "property": "relaxed structure and formation energy", "method": {"name": "r²SCAN+rVV10", "program": "dft", "known_error": "On compounds with a large volume per atom in our tests, it missed measured formation enthalpies by 0.06 eV per atom and volumes by 1.7% on average. Its competing phases and elements may have used any of our builds. Put on one zero, their energies agreed within 0.13 meV per atom in nine of ten, but about one magnetic run in fifty ended in another state."}, "notes": ["A learned potential took the relaxation's first steps, and DFT finished it. No distortion of lower symmetry was looked for, except any that an order of spins or orbitals brings, so the crystal may be unstable against one.", "The values with spin–orbit coupling rest on a further run, with no atom moved and the spins started along c. All the others leave it out.", "The hull is built from a list of measured and predicted phases of these elements, in the same method. Most of those were relaxed by a learned potential and then loosely by DFT, which in a few left the potential's cell as it was.", "In our tests the cohesive energies of 22 transition metals missed by 0.4 eV per atom on average, and a compound carries its elements' errors in proportion.", "The formation energy is relative to hcp Mg, antiferromagnetic δ-Mn (lower in r²SCAN+rVV10 than its usual form) and trigonal Te.", "Our list of phases has no other structure of this formula, so none was compared.", "The relaxed crystal is itself among the listed phases, one from the Materials Project.", "Its gap is called direct or indirect in the zone of the magnetic cell, which is twice as large as the crystal's primitive cell and folds its bands.", "Without a U, the gap in r²SCAN+rVV10 of a compound with moments on an open d shell can be several times too narrow.", "With spin–orbit coupling a gap in r²SCAN+rVV10 is usually too narrow, so it needn't be nearer the real one than the gap without.", "r²SCAN+rVV10 can choose the wrong magnetic order, or give one to a crystal that really has none."], "values": {"formation_energy_eV_per_atom": -0.779, "energy_above_hull_meV_per_atom": 19, "cohesive_energy_eV_per_atom": 3.35, "band_gap_eV": 2.5, "gap_is_direct": false, "least_direct_gap_eV": 2.56, "density_g_per_cm3": 4.32, "volume_Å3_per_atom": 32.14, "magnetic_order": "antiferromagnetic", "kind_of_order_is_decided_in_this_method": true, "net_moment_μB_per_formula_unit": 0.0, "formation_energy_with_spin_orbit_eV_per_atom": -0.77, "band_gap_with_spin_orbit_eV": 2.32, "dimensions_of_bonding": 3, "is_polar": false, "nearest_neighbours_Å": {"Mn–Te": 2.73, "Mg–Te": 2.78}, "neighbours": {"Mg": "4 Te at 2.78 Å [MgTe₄ tetrahedron]", "Mn": "4 Te at 2.73 Å [MnTe₄ tetrahedron]", "Te": "2 Mn at 2.73 Å and 2 Mg at 2.78 Å"}, "lowest_mixture_of_other_formulas": [{"formula": "MgTe", "space_group": "P6_3mc", "share_of_atoms": 0.5, "formation_energy_eV_per_atom": -1.029, "structure_is_from": "the Materials Project"}, {"formula": "MnTe", "space_group": "P4/nmm", "share_of_atoms": 0.5, "formation_energy_eV_per_atom": -0.568, "structure_is_from": "our own calculations"}], "energy_above_that_mixture_meV_per_atom": 19}, "structure": {"cell": {"a": 4.495, "c": 6.363}, "sites": [["Mg", "1a", 0, 0, 0], ["Mn", "1c", 0.5, 0.5, 0.5], ["Te", "2g", 0, 0.5, 0.2576]], "relaxed_in": "r²SCAN+rVV10", "before_relaxation": {"source": "a calculated one from the Materials Project", "space_group": "P-4m2", "cell": {"a": 4.543, "c": 6.38}, "sites": [["Mg", "1a", 0, 0, 0], ["Mn", "1c", 0.5, 0.5, 0.5], ["Te", "2g", 0, 0.5, 0.256]]}}, "notes_on_the_results": {"notes": ["Through its 4 Te, Mg shares corners with 4 Mg (Mg–Te–Mg 108°) and 8 Mn. Through its 4 Te, Mn shares corners with 8 Mg and 4 Mn (Mn–Te–Mn 111°).", "The MnTe in the mixture lies 12 meV per atom below its usual form, which is in space group P6_3/mmc (COD 1537607)."]}, "run_times": {"relaxation_and_ground_state": ["r²SCAN+rVV10 single point, 9 runs (spin-polarised): from 3 s (4 atoms, 64 k-points, light settings) to 16 s (8 atoms, 147 k-points) on 4 vCPUs, summing to 75 s.", "r²SCAN+rVV10 relaxation, 2 runs (spin-polarised): 13 s (4 atoms, 64 k-points, 5 steps) and 16 s (8 atoms, 32 k-points, 4 steps) on 4 vCPUs (Intel Xeon).", "r²SCAN+rVV10 single point with band energies, 2 runs (8 atoms, spin-polarised): 13 s (3×3×3 k-mesh, bands at 9 k-points) and 23 s (147 k-points, bands at 40 k-points) on 4 vCPUs (Intel Xeon).", "r²SCAN+rVV10 single point with band energies (8 atoms, 147 k-points, bands at 14 k-points, spin-polarised): 16 s on 16 vCPUs (Intel Xeon).", "r²SCAN+rVV10+SOC single point with band energies (8 atoms, 3×3×3 k-mesh, bands at 9 k-points): 3.2 min on 4 vCPUs (Intel Xeon Platinum 8259CL).", "r²SCAN+rVV10+SOC single point with band energies (8 atoms, 3×3×3 k-mesh, with a search for the band edges over many further k-points): 65 s on 16 vCPUs (AMD EPYC).", "Together these used 44 vCPU-minutes."]}}